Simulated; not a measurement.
{"formula": "CsMn2SnBr8", "space_group": "P-3", "property": "relaxed structure and formation energy", "method": {"name": "r²SCAN+U+rVV10 (U = 1.7 eV on Mn)", "program": "dft", "known_error": "On oxides and halides with a U in our tests, it missed measured formation enthalpies by 0.03 eV per atom and volumes by 2% on average. Its competing phases and elements may have used any of our builds. Put on one zero, their energies agreed within 0.13 meV per atom in nine of ten, but about one magnetic run in fifty ended in another state."}, "notes": ["A learned potential took the relaxation's first steps, and DFT finished it. No distortion of lower symmetry was looked for, except any that an order of spins or orbitals brings, so the crystal may be unstable against one.", "The values with spin–orbit coupling rest on a further run, with no atom moved and the spins started along c. All the others leave it out.", "The hull is built from a list of measured and predicted phases of these elements, in the same method. Most of those were relaxed by a learned potential and then loosely by DFT, which in a few left the potential's cell as it was.", "The energies of the metals with a U, and of O₂, F₂ and Cl₂, each have a shift that is fitted to measured formation enthalpies.", "A label such as Br1 counts that element's sites, in the structure's order.", "The formation energy is relative to bcc Cs, Mn's fitted energy, grey Sn and solid Br₂.", "Our list of phases has no other structure of this formula, so none was compared.", "In our tests on five chlorides and bromides, the gap in r²SCAN with a U was up to 1.5 eV too narrow.", "r²SCAN+U+rVV10 can choose the wrong magnetic order, or give one to a crystal that really has none."], "caution": "Some of these results are doubtful; see the notes after them.", "values": {"formation_energy_eV_per_atom": -1.17, "energy_above_hull_meV_per_atom": 111, "band_gap_eV": 0.2, "gap_is_direct": false, "least_direct_gap_eV": 0.8, "density_g_per_cm3": 4.26, "volume_Å3_per_atom": 32.53, "magnetic_order": "ferromagnetic", "kind_of_order_is_decided_in_this_method": true, "net_moment_μB_per_formula_unit": 9.0, "formation_energy_with_spin_orbit_eV_per_atom": -1.165, "band_gap_with_spin_orbit_eV": 0.2, "dimensions_of_bonding": 3, "is_polar": false, "nearest_neighbours_Å": {"Mn–Br": 2.43, "Sn–Br": 2.78, "Cs–Br": 3.92}, "neighbours": {"Cs": "12 Br (6 at 3.92 and 6 at 3.93 Å) [CsBr₁₂ cuboctahedron]", "Mn": "4 Br (1 at 2.43 and 3 at 2.53 Å) [MnBr₄ tetrahedron]", "Sn": "6 Br at 2.78 Å [SnBr₆ octahedron]", "Br1": "1 Mn at 2.43 Å and 3 Cs at 3.93 Å", "Br2": "1 Mn at 2.53 Å, 1 Sn at 2.78 Å (Mn–Br–Sn 120°) and 1 Cs at 3.92 Å"}, "lowest_mixture_of_other_formulas": [{"formula": "MnBr2", "space_group": "P-3m1", "share_of_atoms": 0.5, "formation_energy_eV_per_atom": -1.259, "structure_is_from": "the Materials Project"}, {"formula": "Cs2SnBr6", "space_group": "Fm-3m", "share_of_atoms": 0.375, "formation_energy_eV_per_atom": -1.459, "structure_is_from": "the Materials Project"}, {"formula": "SnBr2", "space_group": "Pnma", "share_of_atoms": 0.125, "formation_energy_eV_per_atom": -0.832, "structure_is_from": "the Materials Project"}], "energy_above_that_mixture_meV_per_atom": 111}, "structure": {"cell": {"a": 6.807, "c": 9.727}, "sites": [["Cs", "1a", 0, 0, 0], ["Mn", "2d", "1/3", "2/3", 0.2522], ["Sn", "1b", 0, 0, 0.5], ["Br", "2d", "1/3", "2/3", 0.0024], ["Br", "6g", 0.025, 0.3407, 0.6696]], "relaxed_in": "r²SCAN+U+rVV10 (U = 1.7 eV on Mn)", "before_relaxation": {"source": "a calculated one from the Alexandria database", "space_group": "P-3", "cell": {"a": 7.041, "c": 10.34}, "sites": [["Cs", "1a", 0, 0, 0], ["Mn", "2d", "1/3", "2/3", 0.2632], ["Sn", "1b", 0, 0, 0.5], ["Br", "2d", "1/3", "2/3", 0.0307], ["Br", "6g", 0.0014, 0.3258, 0.6677]]}}, "notes_on_the_results": {"notes": ["Through its 4 Br, Mn shares corners with 3 Sn. Through its 6 Br, Sn shares corners with 6 Mn. That count leaves out Cs.", "Occupations of the d shells' natural orbitals, out of 1 for each spin, with U = 1.7 eV on Mn: Mn, majority 1.00 × 2, 0.99 × 3 and minority 0.09, 0.07 × 2, 0.04 × 2.", "The electrons with a U may settle in several states, and this is the lowest that a search found in this cell.", "The band gap runs from the top of the valence bands at a point near k = (0.04, 0.21, 0.5) in the minority spin to the bottom of the conduction bands at Γ in the other. The least direct gap within one spin lies at Γ. Here k is in the reciprocal axes of the conventional cell."]}, "run_times": {"relaxation_and_ground_state": ["The learned potential PET-OMat, first guess at the structure, which DFT may not use (12 atoms): 10 s on 4 vCPUs (AMD EPYC).", "r²SCAN+U+rVV10 single point, 6 runs (12 atoms, spin-polarised): from 10 s (18 k-points, light settings) to 29 s (48 k-points, light settings) on 4 vCPUs (Intel Xeon), summing to 98 s.", "r²SCAN+U+rVV10 single point, 10 runs (spin-polarised): from 9 s to 37 s (both of those: 24 atoms, 36 k-points, light settings) on 16 vCPUs (Intel Xeon), summing to 3.1 min.", "r²SCAN+U+rVV10 search for the lowest filling of the orbitals, 2 runs (12 atoms, 9 k-points, spin-polarised, light settings): 22 to 39 s each on 4 vCPUs (Intel Xeon).", "r²SCAN+U+rVV10 relaxation (12 atoms, 48 k-points, spin-polarised, 8 steps): 25 s on 16 vCPUs (Intel Xeon).", "r²SCAN+U+rVV10 single point with band energies, 3 runs (12 atoms, spin-polarised): from 12 s (150 k-points, bands at 71 k-points) to 30 s (36 k-points, bands at 15 k-points) on 16 vCPUs, summing to 66 s.", "r²SCAN+U+rVV10+SOC single point with band energies (12 atoms, 36 k-points, bands at 15 k-points): 27 s on 16 vCPUs (Intel Xeon).", "Together these used 92 vCPU-minutes."]}}